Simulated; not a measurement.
{"material": "amorphous Si₁₆Sb₁₂Te₄₉S₂₃", "nominal_atomic_percent": {"S": 23.0, "Sb": 12.0, "Si": 16.0, "Te": 49.0}, "how_its_cells_were_made": "A learned potential (a NEP) cooled 6 melts of about 100 atoms (starting temperature 1200 K) at 0.7 K/ps, under 0.3 GPa, and another, PET-MAD, annealed them. VASP, in r²SCAN+rVV10 without spin, then relaxed each glass's atoms and volume at 0 K. The melts were cooled under a load, which was chosen to bring six trial glasses near their measured densities. So fast a quench leaves more disorder than a real glass has, and the composition may really crystallise or unmix.", "cell": "Number 3 of 6. One cell's values scatter about the glass's.", "atoms_in_the_cell": {"S": 23, "Sb": 12, "Si": 16, "Te": 49}, "structure": {"method": "A learned potential's quench, last relaxed in r²SCAN+rVV10 by our DFT code.", "cubic_cell_side_angstrom": 14.945, "positions_angstrom": {"S": [[7.35, 2.83, 7.23], [0.2, 14.04, 8.36], [14.37, 12.88, 14.81], [12.97, 10.17, 13.69], [9.28, 12.76, 10.99], [11.04, 3.92, 14.42], [9.59, 0.68, 13.47], [14.73, 11.47, 5.89], [1.17, 9.69, 0.32], [1.9, 4.77, 7.41], [2.79, 12.27, 7.68], [10.82, 12.45, 14.64], [4.71, 3.54, 9.37], [4.32, 4.06, 1.08], [12.47, 8.56, 4.82], [0.23, 7.25, 2.78], [12.79, 13.33, 11.76], [13.63, 10.4, 2.3], [12.96, 5.36, 4.66], [3.79, 1.84, 6.79], [1.5, 14.46, 5.17], [9.09, 0.04, 6.16], [12.03, 0.73, 0.63]], "Sb": [[7.07, 12.14, 1.43], [2.65, 8.51, 9.68], [8.4, 5.77, 3.21], [8.9, 12.69, 7.28], [8.71, 10.18, 11.29], [5.74, 9.8, 8.41], [11.81, 4.0, 1.87], [13.11, 10.6, 7.76], [3.86, 6.2, 6.76], [0.04, 13.67, 3.35], [3.09, 0.98, 11.45], [7.4, 11.02, 4.14]], "Si": [[3.74, 2.24, 2.07], [14.29, 10.79, 0.3], [8.31, 1.01, 7.86], [5.32, 3.54, 14.2], [12.68, 12.31, 13.61], [1.02, 13.03, 6.65], [5.52, 2.06, 8.03], [11.33, 1.88, 13.87], [3.34, 0.76, 0.28], [11.27, 12.34, 10.53], [0.56, 9.34, 2.37], [2.89, 3.11, 8.29], [10.32, 14.47, 0.17], [1.45, 12.62, 9.33], [13.12, 7.1, 3.42], [11.78, 6.78, 5.87]], "Te": [[11.22, 3.72, 8.49], [5.75, 11.42, 10.85], [9.03, 9.99, 0.84], [0.04, 10.56, 9.86], [6.15, 4.41, 4.5], [3.19, 13.28, 0.88], [12.38, 6.73, 8.22], [12.94, 1.87, 11.91], [8.32, 3.2, 11.82], [1.14, 2.27, 9.87], [1.49, 1.5, 13.73], [9.65, 7.03, 12.08], [1.75, 2.91, 3.48], [11.35, 6.81, 1.63], [10.0, 11.25, 5.11], [0.65, 7.3, 12.74], [2.14, 13.24, 11.62], [11.59, 9.85, 10.52], [12.41, 14.25, 4.44], [5.52, 1.02, 13.98], [13.46, 2.35, 7.47], [6.03, 8.49, 4.12], [2.28, 8.48, 6.87], [6.12, 12.52, 6.06], [12.88, 1.95, 4.84], [10.0, 1.35, 9.66], [6.66, 7.95, 12.69], [8.54, 5.44, 10.17], [2.33, 10.42, 3.77], [5.66, 1.36, 3.47], [11.86, 13.18, 8.18], [4.73, 13.59, 3.22], [9.46, 3.18, 3.15], [8.73, 14.31, 2.1], [3.85, 5.83, 3.91], [7.08, 8.1, 0.51], [9.26, 6.5, 5.82], [0.19, 1.24, 1.98], [4.46, 9.54, 2.07], [3.15, 6.8, 14.05], [8.55, 9.47, 8.58], [12.69, 4.51, 11.22], [1.11, 6.2, 10.25], [7.64, 4.39, 14.29], [3.99, 4.8, 12.38], [5.28, 7.31, 9.67], [13.7, 5.52, 13.68], [6.31, 14.86, 9.04], [4.4, 9.77, 12.6]]}}, "density": {"method": "The volume that VASP's r²SCAN+rVV10 gave after the learned potential's quench.", "known_error": "It was about 4% under the measured density in 32 chalcogenide glasses and films.", "g_per_cm3": 4.43}, "thermal_conductivity": {"method": "Calculated by the harmonic theory of Allen and Feldman, in r²SCAN+rVV10 without spin, by our plane-wave PAW DFT code. That relaxed the cell's atoms again at its volume, to 0.003 eV/Å, and found its force constants by perturbation theory, at 300 eV and Γ. They were interpolated to 4×4×4 wavevectors, with the long-ranged forces of the Born charges. A mode's diffusivity sums its couplings to the others by the heat flux, and we gave that sum's delta function a Gaussian's standard deviation of 0.41 meV, which is four spacings of the lower half of the modes. The modes have Bose–Einstein statistics, and the structure is frozen at every temperature. Anharmonicity, the long free paths of sound waves, any electrons' heat and a film's interfaces are left out.", "known_error": "It usually reads low, and it failed its check on changes. For about 35 chalcogenide glasses and films at room temperature, it gave a median of about 0.75 of the measured value, and 0.6 to 1.15 for eight in ten. Most bulk selenides read about 0.7, as did Ge₂Sb₂Te₅, the best-measured film, while one laboratory's films and two Te-rich glasses mostly read high. It followed the changes among bulk Ge–Ga–Se glasses, but among like tellurides it did worse than assuming none. Other temperatures are unchecked, and many such glasses soften or crystallise below 600 K.", "cautions": ["Some of these results are doubtful; see the notes after them."], "at_300_k_w_per_m_k": 0.12, "along_x_y_and_z_at_300_k_w_per_m_k": [0.121, 0.114, 0.124], "by_temperature_w_per_m_k": {"100 K": 0.111, "150 K": 0.116, "200 K": 0.118, "250 K": 0.119, "300 K": 0.12, "400 K": 0.12, "500 K": 0.121, "600 K": 0.121}, "notes_on_the_results": {"cautions": ["In this cell, some interpolated modes away from Γ are imaginary, and are left out."]}}, "dielectric_response": {"method": "Perturbation theory in r²SCAN+rVV10 by our DFT code, on one shifted k-point, with the ions' part from the harmonic modes at Γ. One soft mode can dominate that part in a cell.", "known_error": "These weren't checked against measurements, and defect levels in a quenched cell's gap can inflate them. In 99 chalcogenide cells the electronic constant was a median 6% above that of a method in VASP, and the static one 9%. In this cell, the program warned that the k-points may be too few for this response.", "electronic_dielectric_constant": 9.86, "static_dielectric_constant": 21.4, "mean_born_charges_e": {"S": -1.79, "Sb": 2.57, "Si": 2.51, "Te": -0.61}}, "run_times": ["r²SCAN+rVV10 relaxation, perturbation theory with a field and Allen–Feldman sums in our DFT code (100 atoms): 1,155 s on 16 vCPUs (AMD EPYC)."]}